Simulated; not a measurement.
{"molecule": "ReOF2", "what": "The cross section and rate for the ionisation of difluorooxorhenium by electrons, with its polarisability, in the gas", "formula": "F2ORe", "about": "Each species is calculated as one molecule in vacuum, in its lowest form found. Molecules are chosen to fill series, and some have never been made.", "series": ["The ions of MOF2, in the gas", "The ions of ReOₙF2, in the gas", "The ions of ReOFₙ, in the gas"], "method": {"structure": "The lowest form found of the neutral, a doublet, from starts that the learned potential OrbMol-v2 proposed. It was relaxed in ωB97X-D3(BJ), in PySCF.", "cross_section": "The binary-encounter-Bethe (BEB) model of Kim and Rudd (Phys. Rev. A 50, 3954), a formula with no fitted constant, on the binding and kinetic energies of Hartree–Fock orbitals from PySCF 2.15.1. Those are in def2-TZVP. The level with the largest share (99%) of the orbital that ωB97X-D3(BJ)'s ion lacks is moved to ωB97M-V's vertical ionisation energy, as is any that lies above that, and the others keep Hartree–Fock's energies, which are often too deep. The rates depend strongly on those levels, so they're rougher than the peak. It's the total over all the ions that a collision gives, but leaves out excitation followed by autoionisation. Orbitals of like energies are listed together. Atoms beyond Ne have that basis uncontracted, and SBKJC core potentials, after Huo and Kim (Chem. Phys. Lett. 319, 576). Ionisation from those cores is left out.", "on_G₀W₀'s_levels": "The same sum, on ωB97X-D3(BJ)'s orbitals in that basis, with their binding energies from PySCF's G₀W₀ (density-fitted, by analytic continuation), and with no level moved. Each estimates a band of the photoelectron spectrum, without spin–orbit coupling, though beyond about 20 eV a real band often breaks up into satellites. Levels that DFT puts deeper than 40 eV only keep DFT's energies, and are marked so. A level's make-up is Löwdin's, in the free atoms' orbitals. Each spin has levels of its own, which only roughly stand for the ion's multiplets.", "dipole_and_polarisability": "ωB97M-V without its VV10 term, in PySCF, with all electrons in x2c-TZVPPall and diffuse functions. The polarisability is the electronic part alone, from the dipole in small static fields."}, "checks_against_measurements": ["On 1 measured peak cross section of a transition metal's compound, BEB on Hartree–Fock's levels is off by 0.30 Å² (2.0%), but that is too few to judge. BEB on G₀W₀'s levels is off by 9.7%.", "The rates, and the cross sections away from the peak, aren't checked.", "On 23 measured first photoelectron bands of transition metals' compounds (mostly closed shells), G₀W₀ is off by a mean of 0.25 eV (2.6%) and at most 0.7 eV, which passes the limit of 5% that was set beforehand. Their deeper levels aren't checked.", "On 16 measured polarisabilities (of hydrides, halides, three metallocenes and OsO4), ωB97M-V is off by a mean of 0.31 Å³ (3.6%), which passes the limit of 6% that was set beforehand, as do its trends. It had no case like this one, so this counts as unchecked."], "doubts": ["Some of these results are doubtful; see the notes after them."], "vertical_ionisation_energy_eV": {"ωB97M-V": 9.81, "PBE0-D3(BJ)": 9.62, "r²SCAN-D4": 9.52, "B2GP-PLYP-D3(BJ)": 9.83, "CCSD(T)": 9.68}, "Hartree–Fock_orbitals_[binding_eV,kinetic_eV,electrons]": [[10.6, 43.5, 1, "moved to the ionisation energy"], [11.2, 42.7, 1], [12.5, 68.3, 1], [15.1, 52.3, 1], [15.3, 61.8, 1], [16.1, 64.9, 1], [16.5, 60.3, 1], [16.8, 74.8, 2], [18.2, 80.9, 4], [19.2, 76.1, 3], [19.8, 77.1, 4], [20.1, 75.1, 1], [35.1, 82.1, 1], [36.3, 84.5, 1], [43.1, 106.1, 4], [60.1, 54.0, 2], [62.7, 53.0, 4], [104.4, 39.7, 2], [561.9, 794.6, 2], [716.1, 1013.4, 4]], "BEB_cross_section_Å²": {"10 eV": 0.0106, "12 eV": 0.16, "15 eV": 0.512, "20 eV": 1.44, "30 eV": 3.66, "50 eV": 5.88, "70 eV": 6.76, "100 eV": 7.12, "200 eV": 6.39, "500 eV": 4.16, "1000 eV": 2.63}, "its_peak": {"eV": 104, "Å²": 7.12}, "BEB_rate_coefficient_for_Maxwellian_electrons_m³_per_s": {"kT = 2 eV": {"value": 9e-17, "with_the_methods'_highest_and_lowest_ionisation_energies": [8.9e-17, 1e-16]}, "kT = 3 eV": {"value": 7.8e-16, "with_the_methods'_highest_and_lowest_ionisation_energies": [7.8e-16, 8.4e-16]}, "kT = 5 eV": {"value": 5.8e-15, "with_the_methods'_highest_and_lowest_ionisation_energies": [5.8e-15, 6e-15]}, "kT = 10 eV": {"value": 3.6e-14, "with_the_methods'_highest_and_lowest_ionisation_energies": [3.6e-14, 3.7e-14]}}, "on_G₀W₀'s_levels": {"G₀W₀_levels_[binding_eV,kinetic_eV,electrons,make-up]": [[9.3, 40.1, 1, "67% Re 5d, 28% Re 6s"], [9.8, 40.5, 1, "66% Re 5d, 28% Re 6s"], [9.9, 68.3, 1, "77% Re 5d, 21% F 2p"], [14.3, 69.0, 2, "68% O 2p, 26% F 2p"], [14.8, 64.1, 2, "60% O 2p, 24% F 2p"], [14.9, 78.8, 2, "48% O 2p, 42% F 2p"], [15.9, 82.8, 3, "95% F 2p"], [16.0, 71.6, 1, "65% F 2p"], [16.6, 75.5, 2, "78% F 2p"], [16.9, 73.2, 2, "56% F 2p, 22% O 2p"], [17.7, 75.6, 4, "69% F 2p, 20% Re 5d"], [30.2, 84.8, 2, "80% O 2s"], [37.2, 107.0, 3, "90% F 2s"], [38.5, 108.6, 1, "93% F 2s"], [53.9, 54.2, 1, "100% Re 5p", "DFT's"], [55.1, 53.8, 2, "98% Re 5p", "DFT's"], [56.4, 53.0, 3, "95% Re 5p", "DFT's"], [93.6, 40.4, 2, "98% Re 5s", "DFT's"], [525.4, 793.9, 2, "100% O 1s", "DFT's"], [674.7, 1012.9, 4, "100% F 1s", "DFT's"]], "BEB_cross_section_Å²": {"10 eV": 0.0649, "12 eV": 0.413, "15 eV": 0.926, "20 eV": 2.46, "30 eV": 5.04, "50 eV": 7.49, "70 eV": 8.39, "100 eV": 8.66, "200 eV": 7.59, "500 eV": 4.86, "1000 eV": 3.05}, "its_peak": {"eV": 97, "Å²": 8.67}, "BEB_rate_coefficient_for_Maxwellian_electrons_m³_per_s": {"kT = 2 eV": 1.9e-16, "kT = 3 eV": 1.5e-15, "kT = 5 eV": 9.4e-15, "kT = 10 eV": 5.1e-14}, "agreement": "Its first level, at 9.29 eV, is 5% below ωB97M-V's vertical ionisation energy without its spin–orbit shift. Its peak is 22% above that on Hartree–Fock's levels, and its rate at kT = 3 eV is 86% above theirs."}, "in_ωB97M-V": {"dipole_moment_D": 0.24, "mean_polarisability_Å³": 6.16}, "atoms_in_ωB97X-D3(BJ)_Å": "Re 0.000 0.000 0.000; O -0.312 -0.111 -1.612; F 1.295 1.148 0.641; F -0.934 -1.020 1.221", "notes_on_the_results": {"doubts": ["In the reference determinant of B2GP-PLYP-D3(BJ), ReOF2⁺ at the neutral's structure is a mixture of spins (⟨S²⟩ is 2.16, against 2.00 for a pure triplet), which makes B2GP-PLYP-D3(BJ) less sure."]}, "run_times": ["ωB97X-D3(BJ) relaxations of a neutral species, with its vibrations, and its single points in four functionals and with spin–orbit coupling, and its ions at that structure, its Hartree–Fock orbitals and its dipole in small fields, in PySCF (4 atoms): 1,006 s on 4 vCPUs (AMD EPYC).", "ωB97X-D3(BJ) single points of a neutral and its cation, with the neutral's Hartree–Fock orbitals and G0W0 levels, in PySCF (4 atoms): 31 s on 4 vCPUs (AMD EPYC)."]}